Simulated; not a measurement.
{"formula": "Ba2ZnSe2F2", "space_group": "P-4m2", "property": "orbital make-up of the electronic states", "method": {"name": "r²SCAN, with Löwdin's projections of the states", "program": "our DFT code", "known_error": "In our tests on 61 crystals, our DFT code and VASP agreed within 0.05 eV on a centre and 1 point on a share nine times in ten, but another choice of orbitals often changes a share by 10 to 60% of itself, and typically moves a centre by 0.1 eV, or by 0.3 for an early metal's d and 0.7 for a metal's p."}, "notes": ["Our DFT code projects the states on free atoms' orbitals, made orthogonal by Löwdin's method, and our own script averages over energy, so counts and shares are approximate.", "A shell's centre is the mean energy of the middle 80% of its filled states, over all its element's atoms, and its marks are the means around their 10% and 90% points. Its count includes its share of the bonds, so a formally empty shell has one too.", "What a shell has below the lowest energy that is counted, as in the 2s bands of N, O and F, is left out, so its count can be short.", "In our tests against measurement (in arXiv:1505.05245 and arXiv:2007.11150), r²SCAN put the d states of Zn and Cd 1.6 to 3.2 eV too high.", "Energies are from the valence-band top, and states are counted down to −12 eV, or −17 for Ba 5p and Zn 3d. A shell may have gaps between its marks, so its centre is a mean and needn't be a level. Weight in a distant band can pull a mark far out, and the centre too.", "The shares of the highest filled and the lowest empty state are means over any states that are degenerate with them. Those within 0.3 eV can differ, since a flatter band nearby can outweigh that state.", "The empty d shell of Ba is projected on for the shares, and not for the counts.", "The d shell of Ba is wide enough to take in part of the neighbours' states, so its weight in the filled states can be too high.", "These states are calculated without spin–orbit coupling, which would split Ba 5p and Se 4p.", "The remaining notes are on the crystal's structure and ground state.", "The gap in r²SCAN is typically 20 to 30% too narrow, by our tests."], "caution": "Some of these results are doubtful; see the notes after them.", "structure": {"cell": {"a": 4.223, "c": 9.198}, "sites": [["Ba", "2g", 0, 0.5, 0.3296], ["Zn", "1a", 0, 0, 0], ["Se", "2g", 0, 0.5, 0.8485], ["F", "1c", 0.5, 0.5, 0.5], ["F", "1d", 0, 0, 0.5]], "relaxed_in": "r²SCAN", "starting_structure": "a calculated one from the Open Quantum Materials Database"}, "values": {"filled_shells": {"Ba 5p": {"electrons_per_atom": 6.0, "centre_eV": -11.98, "lower_mark_eV": -12.6, "upper_mark_eV": -10.7}, "Zn 3d": {"electrons_per_atom": 10.0, "centre_eV": -6.31, "lower_mark_eV": -6.5, "upper_mark_eV": -6.2}, "Se 4p": {"electrons_per_atom": 5.3, "centre_eV": -1.42, "lower_mark_eV": -3.7, "upper_mark_eV": -0.3}, "F 2p": {"electrons_per_atom": 5.7, "centre_eV": -4.53, "lower_mark_eV": -4.9, "upper_mark_eV": -4.1}}, "shares_within_0.3_eV_of_the_valence_band_top_percent": {"Se 4p": 88, "Ba 5d": 7, "Zn 3d": 1, "F 2p": 1, "the rest": 2}, "shares_within_0.3_eV_of_the_conduction_band_bottom_percent": {"Ba 5d": 23, "Se 4p": 15, "F 2p": 1, "the rest": 61}, "shares_of_the_highest_filled_state_percent": {"Se 4p": 90, "Ba 5d": 5, "Zn 3d": 2, "F 2p": 1, "the rest": 2}, "shares_of_the_lowest_empty_state_percent": {"Ba 5d": 22, "Se 4p": 13, "the rest": 64}}, "ground_state": {"method": "r²SCAN", "program": "our DFT code", "energy_above_hull_meV_per_atom": 20, "magnetic_order": "none"}, "notes_on_the_results": {"notes": ["The highest energy at which Ba 5p holds most of the states is −11.73 eV, and the next band begins 0.05 eV above that.", "The rest of the states lies in shells that aren't named, such as most elements' outer s, or in no orbital, as between the atoms. At the conduction-band bottom it is so large that the named shells are a poor description. Most metals' empty p shells aren't projected on, so their neighbours' counts and shares take in part of that weight."]}, "run_times": {"this_property": ["Our DFT code, r²SCAN single point with density of states, 2 runs (7 atoms, 108 k-points, 1,014-point k-mesh for the density of states): 37 to 40 s each on 4 vCPUs (AMD EPYC).", "Of these, the runs added for the analysis of the shells (methods run: r²SCAN) used 2.5 vCPU-minutes.", "Of these, the runs added for the analysis of the band edges (methods run: r²SCAN) used 2.7 vCPU-minutes.", "A calculation may also rest on runs that weren't added for it."]}}